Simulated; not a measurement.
{"formula": "Ti4ZnSbN2", "space_group": "P-6m2", "property": "relaxed structure and formation energy", "method": {"name": "r²SCAN", "program": "dft", "known_error": "On compounds other than oxides and halides in our tests, it missed measured formation enthalpies by 0.06 eV per atom and volumes by 1.6% on average. Its competing phases and elements may have used any of our builds. Put on one zero, their energies agreed within 0.13 meV per atom in nine of ten, but about one magnetic run in fifty ended in another state."}, "notes": ["A learned potential took the relaxation's first steps, and DFT finished it. No distortion of lower symmetry was looked for, except any that an order of spins or orbitals brings, so the crystal may be unstable against one.", "The values with spin–orbit coupling rest on a further run, with no atom moved. All the others leave it out.", "The hull is built from a list of measured and predicted phases of these elements, in the same method. Most of those were relaxed by a learned potential and then loosely by DFT, which in a few left the potential's cell as it was.", "In our tests the cohesive energies of 22 transition metals missed by 0.4 eV per atom on average, and a compound carries its elements' errors in proportion.", "The states at the Fermi level are averaged over about 0.1 eV.", "A label such as Ti1 counts that element's sites, in the structure's order.", "Our list of phases has no other structure of this formula, so none was compared."], "values": {"formation_energy_eV_per_atom": -1.097, "energy_above_hull_meV_per_atom": 135, "cohesive_energy_eV_per_atom": 5.14, "band_gap_eV": 0.0, "states_at_fermi_level_per_eV_per_atom": 0.67, "unenhanced_sommerfeld_coefficient_mJ_per_K2_per_mol_of_atoms": 1.59, "density_g_per_cm3": 6.13, "volume_Å3_per_atom": 13.77, "magnetic_order": "none", "formation_energy_with_spin_orbit_eV_per_atom": -1.097, "band_gap_with_spin_orbit_eV": 0.0, "states_at_fermi_level_with_spin_orbit_per_eV_per_atom": 0.67, "dimensions_of_bonding": 3, "is_polar": false, "nearest_neighbours_Å": {"Ti–N": 2.09, "Ti–Zn": 2.83, "Ti–Sb": 2.84}, "neighbours": {"Ti1": "3 N at 2.11 Å, 9 Ti (3 at 2.81 and 6 at 3.12 Å) and 3 Sb at 2.84 Å", "Ti2": "3 N at 2.09 Å, 9 Ti (3 at 2.81 and 6 at 3.12 Å) and 3 Zn at 2.83 Å", "Zn": "6 Ti at 2.83 Å and 6 Zn at 3.12 Å [anticuboctahedron]", "Sb": "6 Ti at 2.84 Å and 6 Sb at 3.12 Å [anticuboctahedron]", "N": "6 Ti (3 at 2.09 and 3 at 2.11 Å) [NTi₆ octahedron, angles 84 to 97°]"}, "lowest_mixture_of_other_formulas": [{"formula": "Ti6N5", "space_group": "C2/m", "share_of_atoms": 0.55, "formation_energy_eV_per_atom": -1.854, "structure_is_from": "Alexandria"}, {"formula": "Ti5ZnSb3", "space_group": "P6_3/mcm", "share_of_atoms": 0.299, "formation_energy_eV_per_atom": -0.578, "structure_is_by_analogy": true}, {"formula": "TiZnSb", "space_group": "P4/nmm", "share_of_atoms": 0.076, "formation_energy_eV_per_atom": -0.408, "structure_is_by_analogy": true}, {"formula": "Ti5Zn39", "space_group": "C2/m", "share_of_atoms": 0.075, "formation_energy_eV_per_atom": -0.119, "structure_is_by_analogy": true}], "energy_above_that_mixture_meV_per_atom": 135}, "structure": {"cell": {"a": 3.12, "c": 13.065}, "sites": [["Ti", "2g", 0, 0, 0.332], ["Ti", "2h", "1/3", "2/3", 0.1666], ["Zn", "1a", 0, 0, 0], ["Sb", "1d", "1/3", "2/3", 0.5], ["N", "2i", "2/3", "1/3", 0.2472]], "relaxed_in": "r²SCAN", "before_relaxation": {"source": "a calculated one from the Open Quantum Materials Database", "space_group": "P-6m2", "cell": {"a": 3.13, "c": 13.11}, "sites": [["Ti", "2g", 0, 0, 0.331], ["Ti", "2h", "1/3", "2/3", 0.1667], ["Zn", "1a", 0, 0, 0], ["Sb", "1d", "1/3", "2/3", 0.5], ["N", "2i", "2/3", "1/3", 0.2467]]}}, "notes_on_the_results": {"notes": ["Through its 3 N, each Ti shares edges with 3 Ti, and corners with 9 Ti (Ti–N–Ti 95 to 179°). That count leaves out Zn and Sb.", "The formation energy is relative to ω-Ti (lower in r²SCAN than its usual form), hcp Zn, rhombohedral Sb and N₂ molecules.", "No lower state came from starting with parallel or opposed spins."]}, "run_times": {"relaxation_and_ground_state": ["The learned potential PET-MAD, first guess at the structure, which DFT may not use (8 atoms): 17 s on 4 vCPUs (Intel Xeon).", "r²SCAN single point, 10 runs: from 6 s (8 atoms, 363 k-points, light settings) to 35 s (16 atoms, 242 k-points, spin-polarised, light settings) on 4 vCPUs (AMD EPYC), summing to 2.0 min.", "r²SCAN single point, 2 runs (16 atoms, 288 k-points, spin-polarised, light settings): 13 to 38 s each on 16 vCPUs (AMD EPYC).", "r²SCAN relaxation (8 atoms, 432 k-points, 6 steps): 11 s on 4 vCPUs (AMD EPYC).", "r²SCAN relaxation (8 atoms, 1,024 k-points, 4 steps): 14 s on 16 vCPUs (AMD EPYC).", "r²SCAN single point with band energies (8 atoms, 507 k-points, bands at 164 k-points): 18 s on 4 vCPUs (AMD EPYC).", "r²SCAN single point with density of states (8 atoms, 243 k-points, 1,944-point k-mesh for the density of states): 12 s on 4 vCPUs (AMD EPYC).", "r²SCAN+SOC single point with density of states (8 atoms, 243 k-points, 1,944-point k-mesh for the density of states): 16 s on 16 vCPUs (AMD EPYC).", "Together these used 34 vCPU-minutes."]}}